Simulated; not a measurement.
{"series": "Core levels after adsorption of SiMe2(NMe2)2 on the bare (100) faces of cubic nitrides and carbides", "what_changes": "the compound", "about": "These values are gathered from the members' own records, and the series may have further members that aren't given here. A pair of members is compared in the methods that have both. The methods disagree on it if two put it in opposite orders, each by more than any stated margin, and it's otherwise too close to tell if one is within that margin. Signs are counted likewise. A percentage is null where the mean size is within the margin. Agreement between methods doesn't show that they're right.", "quantities": [{"quantity": "Si 2p3/2 binding energy from the Fermi level, in eV", "methods_and_checks": ["Plane-wave PAW DFT in VASP 6.6.1, as the difference of total energies with and without a core hole, corrected on a surface for the hole's periodic images. Each functional takes the same structure, which r²SCAN+rVV10 in our DFT code relaxed, mostly from a learned potential's proposal. Each element's binding energies are tied to one measured line, so the functionals' agreement on their size shows little, and it's their changes between members that test them. The runs have a frozen core, and on our test molecules r²SCAN's 2p shifts of Al, Si, P and S were on average 6 to 7% larger than all-electron PySCF's, by up to 0.6 eV, and some metals' were off by as large a share or more. A small shift whose initial- and final-state parts nearly cancel can be off by a larger one. A member with unlike atoms of an element gives the sort that its note names. Unless the quantity names an element, that atom can be of another element from one member to the next, as the one that binds comes first. Outside metals each face has its own zero, its vacuum level, so a change of binding energy between faces includes that of their potentials, and spectra wouldn't show it as it stands. Members can differ in their site and coverage, and their own records have the known errors."], "members": [{"member": "bare TiN(100)", "note": "2p3/2 of Si in SiMe2(NMe2)2, bonded to 2 N and 2 C; its own record has a doubt; its sort is unchecked against measurements. With a hole in every cell the work function is under 2 eV, so the species probably draws too many electrons.", "r²SCAN": 103.17, "RPBE": 102.96, "PBEsol": 102.9}, {"member": "bare cubic TaN(100), distorted", "note": "2p3/2 of Si in SiMe2(NMe2)2, bonded to 2 C and 2 N, and to N of the surface; its own record has a doubt; its sort is unchecked against measurements. Here the slab is probably too thin or too distorted, so Ta's lines may be off by 0.8 eV, which can be most of a shift, and others are less sure.", "r²SCAN": 101.83, "RPBE": 101.72, "PBEsol": 101.63}], "agreement": {"margin": 0.1, "all methods": {"on_each_member's_sign": {"agree": 2, "disagree": 0}, "on_each_pair's_order": {"agree": 1, "disagree": 0}}, "RPBE against r²SCAN": {"on_each_member's_sign": {"agree": 2, "disagree": 0}, "on_each_pair's_order": {"agree": 1, "disagree": 0}, "mean_difference": -0.16, "mean_absolute_difference_as_percent_of_the_mean_size": 0.2, "mean_absolute_difference_in_changes_between_members_as_percent_of_their_mean_size": 7.5}, "PBEsol against r²SCAN": {"on_each_member's_sign": {"agree": 2, "disagree": 0}, "on_each_pair's_order": {"agree": 1, "disagree": 0}, "mean_difference": -0.235, "mean_absolute_difference_as_percent_of_the_mean_size": 0.2, "mean_absolute_difference_in_changes_between_members_as_percent_of_their_mean_size": 5.2}}}, {"quantity": "shift from free SiMe2(NMe2)2's Si bonded to 2 N and 2 C, in eV", "methods_and_checks": ["Plane-wave PAW DFT in VASP 6.6.1, as the difference of total energies with and without a core hole, corrected on a surface for the hole's periodic images. Each functional takes the same structure, which r²SCAN+rVV10 in our DFT code relaxed, mostly from a learned potential's proposal. Each element's binding energies are tied to one measured line, so the functionals' agreement on their size shows little, and it's their changes between members that test them. The runs have a frozen core, and on our test molecules r²SCAN's 2p shifts of Al, Si, P and S were on average 6 to 7% larger than all-electron PySCF's, by up to 0.6 eV, and some metals' were off by as large a share or more. A small shift whose initial- and final-state parts nearly cancel can be off by a larger one. A member with unlike atoms of an element gives the sort that its note names. Unless the quantity names an element, that atom can be of another element from one member to the next, as the one that binds comes first. Outside metals each face has its own zero, its vacuum level, so a change of binding energy between faces includes that of their potentials, and spectra wouldn't show it as it stands. Members can differ in their site and coverage, and their own records have the known errors."], "members": [{"member": "bare TiN(100)", "note": "2p3/2 of Si in SiMe2(NMe2)2, bonded to 2 N and 2 C; counted from free SiMe2(NMe2)2's Si bonded to 2 N and 2 C; its own record has a doubt; its sort is unchecked against measurements. With a hole in every cell the work function is under 2 eV, so the species probably draws too many electrons.", "r²SCAN": -0.06, "RPBE": -0.27, "PBEsol": -0.1}, {"member": "bare cubic TaN(100), distorted", "note": "2p3/2 of Si in SiMe2(NMe2)2, bonded to 2 C and 2 N, and to N of the surface; counted from free SiMe2(NMe2)2's Si bonded to 2 N and 2 C; its own record has a doubt; its sort is unchecked against measurements. Here the slab is probably too thin or too distorted, so Ta's lines may be off by 0.8 eV, which can be most of a shift, and others are less sure.", "r²SCAN": -0.83, "RPBE": -0.95, "PBEsol": -0.78}], "agreement": {"margin": 0.1, "all methods": {"on_each_member's_sign": {"agree": 1, "disagree": 0, "too_close_to_tell": 1}, "on_each_pair's_order": {"agree": 1, "disagree": 0}}, "RPBE against r²SCAN": {"on_each_member's_sign": {"agree": 1, "disagree": 0, "too_close_to_tell": 1}, "on_each_pair's_order": {"agree": 1, "disagree": 0}, "mean_difference": -0.165, "mean_absolute_difference_as_percent_of_the_mean_size": 37.1, "mean_absolute_difference_in_changes_between_members_as_percent_of_their_mean_size": 11.7}, "PBEsol against r²SCAN": {"on_each_member's_sign": {"agree": 1, "disagree": 0, "too_close_to_tell": 1}, "on_each_pair's_order": {"agree": 1, "disagree": 0}, "mean_difference": 0.005, "mean_absolute_difference_as_percent_of_the_mean_size": 10.1, "mean_absolute_difference_in_changes_between_members_as_percent_of_their_mean_size": 11.7}}}, {"quantity": "N 1s binding energy from the Fermi level, in eV", "methods_and_checks": ["Plane-wave PAW DFT in VASP 6.6.1, as the difference of total energies with and without a core hole, corrected on a surface for the hole's periodic images. Each functional takes the same structure, which r²SCAN+rVV10 in our DFT code relaxed, mostly from a learned potential's proposal. Each element's binding energies are tied to one measured line, so the functionals' agreement on their size shows little, and it's their changes between members that test them. The runs have a frozen core, and on our test molecules r²SCAN's 2p shifts of Al, Si, P and S were on average 6 to 7% larger than all-electron PySCF's, by up to 0.6 eV, and some metals' were off by as large a share or more. A small shift whose initial- and final-state parts nearly cancel can be off by a larger one. A member with unlike atoms of an element gives the sort that its note names. Unless the quantity names an element, that atom can be of another element from one member to the next, as the one that binds comes first. Outside metals each face has its own zero, its vacuum level, so a change of binding energy between faces includes that of their potentials, and spectra wouldn't show it as it stands. Members can differ in their site and coverage, and their own records have the known errors."], "members": [{"member": "bare TiN(100)", "note": "1s of N in SiMe2(NMe2)2, bonded to 2 C and Si, and to Ti of the surface; its own record has a doubt; its sort is unchecked against measurements. With a hole in every cell the work function is under 2 eV, so the species probably draws too many electrons.", "r²SCAN": 400.86, "RPBE": 400.71, "PBEsol": 400.78}, {"member": "bare cubic TaN(100), distorted", "note": "1s of N in SiMe2(NMe2)2, bonded to 2 C and Si, and to Ta of the surface; its own record has a doubt; its sort is unchecked against measurements. Here the slab is probably too thin or too distorted, so Ta's lines may be off by 0.8 eV, which can be most of a shift, and others are less sure. With a hole in every cell the work function is under 2 eV, so the species probably draws too many electrons.", "r²SCAN": 399.37, "RPBE": 399.34, "PBEsol": 399.4}], "agreement": {"margin": 0.1, "all methods": {"on_each_member's_sign": {"agree": 2, "disagree": 0}, "on_each_pair's_order": {"agree": 1, "disagree": 0}}, "RPBE against r²SCAN": {"on_each_member's_sign": {"agree": 2, "disagree": 0}, "on_each_pair's_order": {"agree": 1, "disagree": 0}, "mean_difference": -0.09, "mean_absolute_difference_as_percent_of_the_mean_size": 0.0, "mean_absolute_difference_in_changes_between_members_as_percent_of_their_mean_size": 8.1}, "PBEsol against r²SCAN": {"on_each_member's_sign": {"agree": 2, "disagree": 0}, "on_each_pair's_order": {"agree": 1, "disagree": 0}, "mean_difference": -0.025, "mean_absolute_difference_as_percent_of_the_mean_size": 0.0, "mean_absolute_difference_in_changes_between_members_as_percent_of_their_mean_size": 7.4}}}, {"quantity": "shift from free SiMe2(NMe2)2's N bonded to 2 C and Si, in eV", "methods_and_checks": ["Plane-wave PAW DFT in VASP 6.6.1, as the difference of total energies with and without a core hole, corrected on a surface for the hole's periodic images. Each functional takes the same structure, which r²SCAN+rVV10 in our DFT code relaxed, mostly from a learned potential's proposal. Each element's binding energies are tied to one measured line, so the functionals' agreement on their size shows little, and it's their changes between members that test them. The runs have a frozen core, and on our test molecules r²SCAN's 2p shifts of Al, Si, P and S were on average 6 to 7% larger than all-electron PySCF's, by up to 0.6 eV, and some metals' were off by as large a share or more. A small shift whose initial- and final-state parts nearly cancel can be off by a larger one. A member with unlike atoms of an element gives the sort that its note names. Unless the quantity names an element, that atom can be of another element from one member to the next, as the one that binds comes first. Outside metals each face has its own zero, its vacuum level, so a change of binding energy between faces includes that of their potentials, and spectra wouldn't show it as it stands. Members can differ in their site and coverage, and their own records have the known errors."], "members": [{"member": "bare TiN(100)", "note": "1s of N in SiMe2(NMe2)2, bonded to 2 C and Si, and to Ti of the surface; counted from free SiMe2(NMe2)2's N bonded to 2 C and Si; its own record has a doubt; its sort is unchecked against measurements. With a hole in every cell the work function is under 2 eV, so the species probably draws too many electrons.", "r²SCAN": -0.09, "RPBE": -0.27, "PBEsol": -0.13}, {"member": "bare cubic TaN(100), distorted", "note": "1s of N in SiMe2(NMe2)2, bonded to 2 C and Si, and to Ta of the surface; counted from free SiMe2(NMe2)2's N bonded to 2 C and Si; its own record has a doubt; its sort is unchecked against measurements. Here the slab is probably too thin or too distorted, so Ta's lines may be off by 0.8 eV, which can be most of a shift, and others are less sure. With a hole in every cell the work function is under 2 eV, so the species probably draws too many electrons.", "r²SCAN": -1.0, "RPBE": -1.08, "PBEsol": -0.93}], "agreement": {"margin": 0.1, "all methods": {"on_each_member's_sign": {"agree": 1, "disagree": 0, "too_close_to_tell": 1}, "on_each_pair's_order": {"agree": 1, "disagree": 0}}, "RPBE against r²SCAN": {"on_each_member's_sign": {"agree": 1, "disagree": 0, "too_close_to_tell": 1}, "on_each_pair's_order": {"agree": 1, "disagree": 0}, "mean_difference": -0.13, "mean_absolute_difference_as_percent_of_the_mean_size": 23.9, "mean_absolute_difference_in_changes_between_members_as_percent_of_their_mean_size": 11.0}, "PBEsol against r²SCAN": {"on_each_member's_sign": {"agree": 1, "disagree": 0, "too_close_to_tell": 1}, "on_each_pair's_order": {"agree": 1, "disagree": 0}, "mean_difference": 0.015, "mean_absolute_difference_as_percent_of_the_mean_size": 10.1, "mean_absolute_difference_in_changes_between_members_as_percent_of_their_mean_size": 12.1}}}, {"quantity": "C 1s binding energy from the Fermi level, in eV", "methods_and_checks": ["Plane-wave PAW DFT in VASP 6.6.1, as the difference of total energies with and without a core hole, corrected on a surface for the hole's periodic images. Each functional takes the same structure, which r²SCAN+rVV10 in our DFT code relaxed, mostly from a learned potential's proposal. Each element's binding energies are tied to one measured line, so the functionals' agreement on their size shows little, and it's their changes between members that test them. The runs have a frozen core, and on our test molecules r²SCAN's 2p shifts of Al, Si, P and S were on average 6 to 7% larger than all-electron PySCF's, by up to 0.6 eV, and some metals' were off by as large a share or more. A small shift whose initial- and final-state parts nearly cancel can be off by a larger one. A member with unlike atoms of an element gives the sort that its note names. Unless the quantity names an element, that atom can be of another element from one member to the next, as the one that binds comes first. Outside metals each face has its own zero, its vacuum level, so a change of binding energy between faces includes that of their potentials, and spectra wouldn't show it as it stands. Members can differ in their site and coverage, and their own records have the known errors."], "members": [{"member": "bare TiN(100)", "note": "1s of C in SiMe2(NMe2)2, bonded to 3 H and N; its own record has a doubt; its sort is unchecked against measurements. With a hole in every cell the work function is under 2 eV, so the species probably draws too many electrons.", "r²SCAN": 287.17, "RPBE": 287.01, "PBEsol": 286.95}, {"member": "bare cubic TaN(100), distorted", "note": "1s of C in SiMe2(NMe2)2, bonded to 3 H and Si, and to Ta of the surface; its own record has a doubt; its sort is unchecked against measurements. Here the slab is probably too thin or too distorted, so Ta's lines may be off by 0.8 eV, which can be most of a shift, and others are less sure.", "r²SCAN": 285.37, "RPBE": 285.28, "PBEsol": 285.21}]}, {"quantity": "shift from free SiMe2(NMe2)2's C bonded to 3 H and N, in eV", "methods_and_checks": ["Plane-wave PAW DFT in VASP 6.6.1, as the difference of total energies with and without a core hole, corrected on a surface for the hole's periodic images. Each functional takes the same structure, which r²SCAN+rVV10 in our DFT code relaxed, mostly from a learned potential's proposal. Each element's binding energies are tied to one measured line, so the functionals' agreement on their size shows little, and it's their changes between members that test them. The runs have a frozen core, and on our test molecules r²SCAN's 2p shifts of Al, Si, P and S were on average 6 to 7% larger than all-electron PySCF's, by up to 0.6 eV, and some metals' were off by as large a share or more. A small shift whose initial- and final-state parts nearly cancel can be off by a larger one. A member with unlike atoms of an element gives the sort that its note names. Unless the quantity names an element, that atom can be of another element from one member to the next, as the one that binds comes first. Outside metals each face has its own zero, its vacuum level, so a change of binding energy between faces includes that of their potentials, and spectra wouldn't show it as it stands. Members can differ in their site and coverage, and their own records have the known errors."], "members": [{"member": "bare TiN(100)", "note": "1s of C in SiMe2(NMe2)2, bonded to 3 H and N; counted from free SiMe2(NMe2)2's C bonded to 3 H and N; its own record has a doubt; its sort is unchecked against measurements. With a hole in every cell the work function is under 2 eV, so the species probably draws too many electrons.", "r²SCAN": -1.16, "RPBE": -1.32, "PBEsol": -1.16}, {"member": "bare cubic TaN(100), distorted", "note": "1s of C in SiMe2(NMe2)2, bonded to 3 H and N; counted from free SiMe2(NMe2)2's C bonded to 3 H and N; its own record has a doubt; its sort is unchecked against measurements. Here the slab is probably too thin or too distorted, so Ta's lines may be off by 0.8 eV, which can be most of a shift, and others are less sure. With a hole in every cell the work function is under 2 eV, so the species probably draws too many electrons.", "r²SCAN": -1.44, "RPBE": -1.56, "PBEsol": -1.42}], "agreement": {"margin": 0.1, "all methods": {"on_each_member's_sign": {"agree": 2, "disagree": 0}, "on_each_pair's_order": {"agree": 1, "disagree": 0}}, "RPBE against r²SCAN": {"on_each_member's_sign": {"agree": 2, "disagree": 0}, "on_each_pair's_order": {"agree": 1, "disagree": 0}, "mean_difference": -0.14, "mean_absolute_difference_as_percent_of_the_mean_size": 10.8, "mean_absolute_difference_in_changes_between_members_as_percent_of_their_mean_size": 14.3}, "PBEsol against r²SCAN": {"on_each_member's_sign": {"agree": 2, "disagree": 0}, "on_each_pair's_order": {"agree": 1, "disagree": 0}, "mean_difference": 0.01, "mean_absolute_difference_as_percent_of_the_mean_size": 0.8, "mean_absolute_difference_in_changes_between_members_as_percent_of_their_mean_size": 7.1}}}, {"quantity": "shift from free SiMe2(NMe2)2's C bonded to 3 H and Si, in eV", "methods_and_checks": ["Plane-wave PAW DFT in VASP 6.6.1, as the difference of total energies with and without a core hole, corrected on a surface for the hole's periodic images. Each functional takes the same structure, which r²SCAN+rVV10 in our DFT code relaxed, mostly from a learned potential's proposal. Each element's binding energies are tied to one measured line, so the functionals' agreement on their size shows little, and it's their changes between members that test them. The runs have a frozen core, and on our test molecules r²SCAN's 2p shifts of Al, Si, P and S were on average 6 to 7% larger than all-electron PySCF's, by up to 0.6 eV, and some metals' were off by as large a share or more. A small shift whose initial- and final-state parts nearly cancel can be off by a larger one. A member with unlike atoms of an element gives the sort that its note names. Unless the quantity names an element, that atom can be of another element from one member to the next, as the one that binds comes first. Outside metals each face has its own zero, its vacuum level, so a change of binding energy between faces includes that of their potentials, and spectra wouldn't show it as it stands. Members can differ in their site and coverage, and their own records have the known errors."], "members": [{"member": "bare TiN(100)", "note": "1s of C in SiMe2(NMe2)2, bonded to 3 H and Si; counted from free SiMe2(NMe2)2's C bonded to 3 H and Si; its own record has a doubt; its sort is unchecked against measurements. With a hole in every cell the work function is under 2 eV, so the species probably draws too many electrons.", "r²SCAN": -0.95, "RPBE": -1.13, "PBEsol": -0.96}, {"member": "bare cubic TaN(100), distorted", "note": "1s of C in SiMe2(NMe2)2, bonded to 3 H and Si, and to Ta of the surface; counted from free SiMe2(NMe2)2's C bonded to 3 H and Si; its own record has a doubt; its sort is unchecked against measurements. Here the slab is probably too thin or too distorted, so Ta's lines may be off by 0.8 eV, which can be most of a shift, and others are less sure.", "r²SCAN": -0.93, "RPBE": -1.09, "PBEsol": -0.93}], "agreement": {"margin": 0.1, "all methods": {"on_each_member's_sign": {"agree": 2, "disagree": 0}, "on_each_pair's_order": {"agree": 0, "disagree": 0, "too_close_to_tell": 1}}, "RPBE against r²SCAN": {"on_each_member's_sign": {"agree": 2, "disagree": 0}, "on_each_pair's_order": {"agree": 0, "disagree": 0, "too_close_to_tell": 1}, "mean_difference": -0.17, "mean_absolute_difference_as_percent_of_the_mean_size": 18.1, "mean_absolute_difference_in_changes_between_members_as_percent_of_their_mean_size": null}, "PBEsol against r²SCAN": {"on_each_member's_sign": {"agree": 2, "disagree": 0}, "on_each_pair's_order": {"agree": 0, "disagree": 0, "too_close_to_tell": 1}, "mean_difference": -0.005, "mean_absolute_difference_as_percent_of_the_mean_size": 0.5, "mean_absolute_difference_in_changes_between_members_as_percent_of_their_mean_size": null}}}, {"quantity": "shift from the substrate's own line, of a surface atom that the species has changed, in eV", "methods_and_checks": ["Plane-wave PAW DFT in VASP 6.6.1, as the difference of total energies with and without a core hole, corrected on a surface for the hole's periodic images. Each functional takes the same structure, which r²SCAN+rVV10 in our DFT code relaxed, mostly from a learned potential's proposal. Each element's binding energies are tied to one measured line, so the functionals' agreement on their size shows little, and it's their changes between members that test them. The runs have a frozen core, and on our test molecules r²SCAN's 2p shifts of Al, Si, P and S were on average 6 to 7% larger than all-electron PySCF's, by up to 0.6 eV, and some metals' were off by as large a share or more. A small shift whose initial- and final-state parts nearly cancel can be off by a larger one. A member with unlike atoms of an element gives the sort that its note names. Unless the quantity names an element, that atom can be of another element from one member to the next, as the one that binds comes first. Outside metals each face has its own zero, its vacuum level, so a change of binding energy between faces includes that of their potentials, and spectra wouldn't show it as it stands. Members can differ in their site and coverage, and their own records have the known errors."], "members": [{"member": "bare TiN(100)", "note": "2p3/2 of surface Ti bonded to 5 N, and to N of the species; its own record has a doubt; its sort is unchecked against measurements. With a hole in every cell the work function is under 2 eV, so the species probably draws too many electrons.", "r²SCAN": 0.15, "RPBE": 0.12, "PBEsol": 0.13}, {"member": "bare cubic TaN(100), distorted", "note": "4f7/2 of surface Ta bonded to 5 N, and to N of the species; its own record has a doubt; its sort is unchecked against measurements. Here the slab is probably too thin or too distorted, so Ta's lines may be off by 0.8 eV, which can be most of a shift, and others are less sure.", "r²SCAN": -0.17, "RPBE": -0.22, "PBEsol": -0.24}], "agreement": {"margin": 0.1, "all methods": {"on_each_member's_sign": {"agree": 2, "disagree": 0}, "on_each_pair's_order": {"agree": 1, "disagree": 0}}, "RPBE against r²SCAN": {"on_each_member's_sign": {"agree": 2, "disagree": 0}, "on_each_pair's_order": {"agree": 1, "disagree": 0}, "mean_difference": -0.04, "mean_absolute_difference_as_percent_of_the_mean_size": 25.0, "mean_absolute_difference_in_changes_between_members_as_percent_of_their_mean_size": 6.2}, "PBEsol against r²SCAN": {"on_each_member's_sign": {"agree": 2, "disagree": 0}, "on_each_pair's_order": {"agree": 1, "disagree": 0}, "mean_difference": -0.045, "mean_absolute_difference_as_percent_of_the_mean_size": 28.1, "mean_absolute_difference_in_changes_between_members_as_percent_of_their_mean_size": 15.6}}}]}